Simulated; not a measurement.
{"formula": "RaSbO2Cl", "space_group": "Cmcm", "property": "relaxed structure and formation energy", "method": {"name": "r²SCAN", "program": "dft", "known_error": "On oxides and halides in our tests, it missed measured formation enthalpies by 0.07 eV per atom and volumes by 1% on average."}, "notes": ["A learned potential took the relaxation's first steps, and DFT finished it. No distortion of lower symmetry was looked for, except any that an order of spins or orbitals brings, so the crystal may be unstable against one.", "The values with spin–orbit coupling rest on a further run, with no atom moved. All the others leave it out.", "The hull is built from a list of measured and predicted phases of these elements, in the same method. Most of those were relaxed by a learned potential and then loosely by DFT, which in a few left the potential's cell as it was.", "The formation energy is relative to bcc Ra, rhombohedral Sb, O₂ molecules and Cl₂ molecules.", "Our list of phases has no other structure of this formula, so none was compared.", "Nearly all the compounds of Ra from which the hull is built are copies of like elements' compounds, so a missing competing phase is likelier than usual.", "Radium has no stable isotope, so this crystal is radioactive.", "The gap in r²SCAN is typically 20 to 30% too narrow, by our tests."], "structure": {"cell": {"a": 5.993, "b": 13.448, "c": 5.574}, "sites": [["Ra", "4c", 0, 0.1295, 0.25], ["Sb", "4c", 0, 0.4345, 0.25], ["O", "8e", 0.2876, 0, 0], ["Cl", "4c", 0, 0.7482, 0.25]], "relaxed_in": "r²SCAN", "before_relaxation": {"source": "a guess, made by putting other elements into another crystal's structure, with its cell estimated from like compounds, by learned potentials and a fit to DFT's volumes", "space_group": "Cmcm", "cell": {"a": 6.064, "b": 13.33, "c": 5.601}, "sites": [["Ra", "4c", 0, 0.1277, 0.25], ["Sb", "4c", 0, 0.4326, 0.25], ["O", "8e", 0.2889, 0, 0], ["Cl", "4c", 0, 0.747, 0.25]]}}, "values": {"formation_energy_eV_per_atom": -2.269, "energy_above_hull_meV_per_atom": 0, "cohesive_energy_eV_per_atom": 4.47, "band_gap_eV": 3.12, "gap_is_direct": true, "least_direct_gap_eV": 3.12, "density_g_per_cm3": 6.14, "volume_Å3_per_atom": 22.46, "magnetic_order": "none", "formation_energy_with_spin_orbit_eV_per_atom": -2.261, "band_gap_with_spin_orbit_eV": 3.1, "least_direct_gap_with_spin_orbit_eV": 3.1, "dimensions_of_bonding": 3, "is_polar": false, "nearest_neighbours_Å": {"Sb–O": 2.08, "Ra–O": 2.82, "Ra–Cl": 3.24}, "neighbours": {"Ra": "4 O at 2.82 Å and 4 Cl (2 at 3.24 and 2 at 3.39 Å) [RaO₄Cl₄ square antiprism]", "Sb": "4 O at 2.08 Å [SbO₄, all to one side, with angles of 75, 84 and 130°]", "O": "2 Sb at 2.08 Å (105° apart) and 2 Ra at 2.82 Å", "Cl": "4 Ra (2 at 3.24 and 2 at 3.39 Å)"}, "shortest_distances_of_other_pairs_Å": {"Sb–Sb": 3.3, "Ra–Sb": 3.98}, "lowest_mixture_of_other_formulas": [{"formula": "RaSb2O6", "space_group": "P-31m", "share_of_atoms": 0.386, "formation_energy_eV_per_atom": -2.045, "structure_is_by_analogy": true}, {"formula": "RaCl2", "space_group": "Fm-3m", "share_of_atoms": 0.3, "formation_energy_eV_per_atom": -2.896, "structure_is_by_analogy": true}, {"formula": "Ra2Sb2O5", "space_group": "Pnma", "share_of_atoms": 0.257, "formation_energy_eV_per_atom": -2.199, "structure_is_by_analogy": true}, {"formula": "Sb", "share_of_atoms": 0.057}], "energy_above_that_mixture_meV_per_atom": -46}, "notes_on_the_results": {"notes": ["Through its 4 O and 4 Cl, Ra shares edges with 6 Ra and 2 Sb, and corners with 4 Ra and 4 Sb. Through its 4 O, Sb shares edges with 2 Ra and 2 Sb, and corners with 4 Ra.", "The relaxed crystal is itself among the listed phases, one built by analogy with a form of BaSbO₂Cl.", "No moments survive from a start with parallel spins.", "The band gap is direct, at a point near k = (0.39, 0, 0). The valence bands are as high at the zone-boundary point k = (0.5, 0.5, 0), to within 0.01 eV. Here k is in the reciprocal axes of the conventional cell."]}, "run_times": {"relaxation_and_ground_state": ["The learned potential PET-MAD, first guess at the structure, which DFT may not use (10 atoms): 7 s on 4 vCPUs (AMD EPYC).", "r²SCAN single point, 3 runs (10 atoms): from 10 s (36 k-points) to 42 s (48 k-points, spin-polarised) on 4 vCPUs (Intel Xeon), summing to 77 s.", "r²SCAN relaxation (10 atoms, 48 k-points, 6 steps): 63 s on 4 vCPUs (Intel Xeon).", "r²SCAN single point with band energies, 3 runs (10 atoms, 48 k-points): from 19 s (bands at 26 k-points) to 28 s (bands at 72 k-points) on 4 vCPUs (Intel Xeon), summing to 66 s.", "r²SCAN+SOC single point with band energies (10 atoms, 36 k-points, bands at 12 k-points): 29 s on 16 vCPUs (Intel Xeon).", "Together these used 22 vCPU-minutes."]}}